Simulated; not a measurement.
{"formula": "NbFe2Ni8", "space_group": "C2/m", "property": "orbital make-up of the electronic states", "method": {"name": "r²SCAN, with Löwdin's projections of the states", "program": "our DFT code", "known_error": "In our tests on 61 crystals, our DFT code and VASP agreed within 0.05 eV on a centre and 1 point on a share nine times in ten, but another choice of orbitals often changes a share by 10 to 60% of itself, and typically moves a centre by 0.1 eV, or by 0.3 for an early metal's d and 0.7 for a metal's p."}, "notes": ["Our DFT code projects the states on free atoms' orbitals, made orthogonal by Löwdin's method, and our own script averages over energy, so counts and shares are approximate.", "A shell's centre is the mean energy of the middle 80% of its filled states, over all its element's atoms, and its marks are the means around their 10% and 90% points. Its count includes its share of the bonds, so a formally empty shell has one too.", "Energies are from the Fermi level, and states are counted down to −12 eV, or −17 for Nb 4d. A shell may have gaps between its marks, so its centre is a mean and needn't be a level. Weight in a distant band can pull a mark far out, and the centre too.", "Densities of states are of both spins, and are converged to about 5%, except beside narrow peaks and in dips. Those at the Fermi level are averaged over about 0.1 eV, so beside a steep edge they take in its tail.", "The rest of the states lies in shells that aren't named, such as most elements' outer s, or in no orbital, as between the atoms. Most metals' empty p shells aren't projected on, so their neighbours' counts and shares take in part of that weight.", "The remaining notes are on the crystal's structure and ground state.", "r²SCAN puts the magnetic metals Cr, Fe and Co too low in energy beside many of their compounds, so one that has been made can seem unstable, most of all where that element is among its competing phases.", "r²SCAN can give a metal moments that are too large, or that the real one lacks, and can choose the wrong order."], "structure": {"cell": {"a": 12.862, "b": 3.561, "c": 5.677, "beta": 105.8}, "sites": [["Nb", "2a", 0, 0, 0], ["Fe", "4i", 0.2761, 0, 0.3553], ["Ni", "4i", 0.0951, 0, 0.459], ["Ni", "4i", 0.1846, 0, 0.9141], ["Ni", "4i", 0.3588, 0, 0.8101], ["Ni", "4i", 0.4546, 0, 0.2798]], "relaxed_in": "r²SCAN", "starting_structure": "a calculated one from the Alexandria database"}, "values": {"filled_shells": {"Nb 4d": {"electrons_per_atom": 4.5, "centre_eV": -3.37, "lower_mark_eV": -5.3, "upper_mark_eV": -0.8}, "Fe 3d": {"electrons_per_atom": 6.6, "centre_eV": -3.51, "lower_mark_eV": -5.3, "upper_mark_eV": -1.2}, "Ni 3d": {"electrons_per_atom": 8.8, "centre_eV": -2.26, "lower_mark_eV": -4.1, "upper_mark_eV": -0.8}}, "states_at_the_fermi_level_per_eV_per_atom": 0.82, "mean_states_per_eV_per_atom_in_ranges_from_the_fermi_level": {"−1.5 to 0 eV": 1.49, "−0.3 to 0 eV": 0.8, "0 to 0.3 eV": 0.84, "0 to 1.5 eV": 0.77}, "shares_at_the_fermi_level_percent": {"Ni 3d": 66, "Fe 3d": 13, "Nb 4d": 9, "the rest": 13}, "states_at_the_fermi_level_per_eV_per_atom_of_its_element": {"Nb 4d": 0.8, "Fe 3d": 0.57, "Ni 3d": 0.74}}, "ground_state": {"method": "r²SCAN", "program": "our DFT code", "energy_above_hull_meV_per_atom": 78, "magnetic_order": "ferromagnetic"}, "notes_on_the_results": {"notes": ["Within 1.5 eV of the Fermi level the density of states, per eV and atom and averaged over about 0.1 eV, is highest (2.59) at the lower end of that range. Within 1.5 eV of the Fermi level it is lowest (0.60) at +0.90 eV."]}, "run_times": {"this_property": ["Our DFT code, r²SCAN single point with density of states (11 atoms, 700 k-points, 4,332-point k-mesh for the density of states, spin-polarised): 3.7 min on 16 vCPUs (AMD EPYC)."]}}